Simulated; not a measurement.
{"formula": "BaAu2S2", "space_group": "I4_1/amd", "property": "vacancy", "of": {"defect": "S vacancy", "charge": 0}, "method": {"name": "r²SCAN+rVV10 supercell, relaxed in a fixed cell", "program": "dft", "known_error": "In 25 pure metals the vacancy's energy was 0.3 eV from the measured one on average and up to 1.1 eV off, and five vacancies other than O's in compounds with a gap were 0.2 to 1.1 eV too low; no alloy or metallic compound was checked, and of magnetic compounds only two oxides, whose O vacancies were 0.3 and 0.9 eV too high."}, "notes": ["It is in a supercell of 60 atoms that repeats every 12.0 Å.", "In the compound the chemical potential of S is at most its element's, and wherever it is lower, the vacancy costs less by as much.", "Only the neutral defect was calculated, though in a crystal with a gap a charged one may cost less.", "The values leave out spin–orbit coupling.", "The remaining notes are on the crystal's structure and ground state.", "The gap in r²SCAN+rVV10 is typically 20 to 30% too narrow, by our tests."], "values": {"formation_energy_with_its_atom_put_in_its_element_eV": 2.32, "the_same_with_no_atom_moved_eV": 3.72, "element_as": "orthorhombic S₈ (space group Fddd)", "change_of_net_moment_muB": 0.0}, "structure": {"origin_choice": 2, "cell": {"a": 6.411, "c": 12.801}, "sites": [["Ba", "4a", 0, 0.75, 0.125], ["Au", "8d", 0, 0, 0.5], ["S", "8e", 0, 0.25, 0.1201]], "relaxed_in": "r²SCAN+rVV10", "starting_structure": "a measured one from the Crystallography Open Database"}, "ground_state": {"method": "r²SCAN+rVV10", "program": "dft", "energy_above_hull_meV_per_atom": 0, "magnetic_order": "none"}, "notes_on_the_results": {"notes": ["Relaxing moves the nearest atoms: 2 Au by 0.58 to 0.98 Å inwards. That counts only the distance from the site, and the whole move is up to 1.59 Å. The distances that shorten by 0.4 Å or more, to under 3.6 Å, are 1 Au–Au from 3.21 to 2.58 Å, 1 Au–Ba from 5.06 to 3.46 Å, 2 Au–Ba from 3.92 to 3.48 Å and 2 Au–Au from 3.92 to 2.89 Å. One further S atom moves by 0.6 Å.", "The crystal's gap in r²SCAN+rVV10 is 1.79 eV, and the vacancy leaves no level deep in it, and no free electrons or holes. Its filled levels lie in the valence band or near it, so any electrons that it frees lie that low, which doesn't rule out a deep donor.", "A learned potential (PET-OMat) gave DFT its first guess. It also pushed the atoms around this vacancy to look for other minima, and the lowest that it reached in that way led DFT to the same energy as another starting structure. From the undistorted crystal, DFT reached the same energy."]}, "run_times": {"this_property": ["The learned potential PET-OMat, relaxations of a supercell with a vacancy (59 atoms, 1 defect position): 47 s on 16 vCPUs (AMD EPYC).", "r²SCAN+rVV10 relaxation in a fixed cell, 4 runs (4 k-points): from 44 s (59 atoms, 5 steps) to 1.8 min (59 atoms, 13 steps) on 16 vCPUs (Intel Xeon), summing to 5.0 min.", "r²SCAN+rVV10 single point, 8 runs (59 atoms): from 21 s to 77 s (both of those: 4 k-points, spin-polarised) on 16 vCPUs, summing to 7.0 min.", "r²SCAN+rVV10 single point, 2 runs (10 atoms): 10 s (24 k-points) and 29 s (72 k-points) on 4 vCPUs (Intel Xeon).", "Together these used 3.4 vCPU-hours.", "Its runs, timed or not, include those on the perfect crystal, but not any shared ones behind its element's energy."]}}